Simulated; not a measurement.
{"formula": "Li2CuHgF8", "space_group": "C2/m", "property": "electric field gradients and quadrupole couplings", "method": {"name": "r²SCAN", "program": "dft", "known_error": "These runs use the DFT code's usual PAW data, as the ground state did."}, "notes": ["The gradients are for atoms at rest. Vzz is the tensor's principal value of largest size. A coupling is the size of eQVzz/h, for the isotope's tabulated quadrupole moment Q (Stone, IAEA, INDC(NDS)-0833, 2021). A site's number counts its element's sites in the structure's order.", "Spin–orbit coupling is left out, which can move the gradients at and beside Hg. In our tests it moved some heavy elements' by next to nothing, and Bi's in Bi₂Se₃ by over half.", "We haven't compared a gradient at Hg with measurement, so the known error doesn't cover it.", "The gradients are those of the magnetic state, whose order, uneven filling of the orbitals or slight distortion can give a site a gradient or an asymmetry that the structure's symmetry forbids. Where it makes a site's atoms differ, the largest is given. An NQR line leaves out the hyperfine field of that order, which would split it.", "The remaining notes are on the crystal's structure and ground state.", "r²SCAN can choose the wrong magnetic order, or give one to a crystal that really has none."], "structure": {"cell": {"a": 6.586, "b": 6.391, "c": 6.734, "beta": 96.4}, "sites": [["Li", "4i", 0.4976, 0, 0.2369], ["Cu", "2a", 0, 0, 0], ["Hg", "2c", 0, 0, 0.5], ["F", "4g", 0, 0.2795, 0], ["F", "4h", 0, 0.3191, 0.5], ["F", "4i", 0.1995, 0, 0.2022], ["F", "4i", 0.2079, 0, 0.7533]], "relaxed_in": "r²SCAN", "starting_structure": "a calculated one from the Alexandria database"}, "values": {"sites": {"Li": {"Vzz_1e21_V_per_m2": -0.079, "asymmetry": 0.64, "isotope": "7Li", "quadrupole_coupling_size_MHz": 0.077, "highest_NQR_line_MHz": 0.041}, "Cu": {"Vzz_1e21_V_per_m2": -24.2, "asymmetry": 0.03, "isotope": "63Cu", "quadrupole_coupling_size_MHz": 129, "highest_NQR_line_MHz": 64.4}, "Hg": {"Vzz_1e21_V_per_m2": 16.8, "asymmetry": 0.13, "Vzz_axis": "at 90° to its shortest bond (to F)", "isotope": "201Hg", "quadrupole_coupling_size_MHz": 157, "highest_NQR_line_MHz": 78.8}, "F1": {"Vzz_1e21_V_per_m2": 20.5, "asymmetry": 0.21}, "F2": {"Vzz_1e21_V_per_m2": 18.6, "asymmetry": 0.16}, "F3": {"Vzz_1e21_V_per_m2": 18.3, "asymmetry": 0.36}, "F4": {"Vzz_1e21_V_per_m2": 16.9, "asymmetry": 0.39}}}, "ground_state": {"method": "r²SCAN", "program": "dft", "energy_above_hull_meV_per_atom": 53, "magnetic_order": "antiferromagnetic"}, "notes_on_the_results": {"notes": ["The remaining notes are on the crystal's structure and ground state.", "At its size, the gap in r²SCAN is typically 20 to 40% too narrow, by our tests, and can be under half the real one."]}, "run_times": {"this_property": ["r²SCAN single point with electric field gradients (24 atoms, 144 k-points, spin-polarised): 39 s on 16 vCPUs (Intel Xeon)."]}}